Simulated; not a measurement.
{"material": "amorphous Ga₀.₉Lu₀.₁O₁.₀₉N₀.₂₇ on GaN", "family": "amorphous insulators on GaN and silicon carbide", "design": {"channel": "GaN", "host": "Ga", "guest": "Lu", "share": 0.1, "nitrogen": 0.2}, "what": "one periodic stack of amorphous Ga₀.₉Lu₀.₁O₁.₀₉N₀.₂₇ and GaN(0001), with two interfaces", "formula": "Ga171Lu6H18N137O69", "method": "Quenched from the melt with the learned potential PET-MAD, and partly relaxed in r²SCAN with the channel's inner planes held. The barriers use this stack's line-up, HSE06 edges for the channel, and dielectric-dependent PBE0 edges for the vibrating glass. The channel is two mirrored halves, whose backs are capped with hydrogen and face each other across a gap.", "check_against_measurements": {"summary": "Barriers for holes were compared with 18 photoemission values from three groups, mostly of simple oxides on GaN. A change of insulator within one group's values was 0.63 eV off, against 1.03 eV for predicting no change, but among the metal oxides alone it was hardly better than predicting no change. Barriers for electrons failed the same check (1.6 eV off, no better than no change), and oxynitrides, the interface's own dipole and the other properties are unchecked.", "properties": {"barrier for holes": {"bar": "missed, with an error in a change of 0.63 eV, where 0.5 was allowed and predicting no change gives 1.03", "least_change_taken_as_resolved": "0.65 eV"}}, "failed": {"barrier for electrons": "an error in a change of 1.63 eV, against a bar of 0.50 and 1.60 for predicting no change"}}, "known_limit": "Against 12 measured cases on GaN and SiC, ten of this method's conduction edges were within about 0.8 eV, as often high as low. MgO's was about 3 eV too low, and that of an oxide of Al and Ti 1.5 eV too high. So a change in the barrier for electrons between insulators was no better than predicting none.", "caveats": ["By our own rule, a cell is partly crystallised if its cations' strongest Bragg peak is over half a perfect crystal's. Glassy ones have 0.15 to 0.4 of it, and some lie between.", "The hybrid's gaps of these glasses can miss those of real films by about 2 eV either way. Silica's is 9.9 eV against a measured 8.9 (Afanas'ev and Stesmans, 2000), and MgO's barriers on GaN are 2.3 eV for holes and 0.1 for electrons, against a measured 1.2 and 2.8 (Supardan and colleagues, 2019)."], "against_photoemission": "This very pair wasn't compared. In the check's Ga₂O₃ on GaN, the insulator's conduction edge over the channel's valence edge is 0.38 eV below one group's measured value, and the barrier for holes is within 0.1 eV of one group's measured value. Nitrogen moves the valence edge, and this design may miss by another amount.", "quench_ps": 14.1, "partly_crystallised": false, "strongest_bragg_peak_of_the_cations": 0.252, "barriers_ev": {"electrons": -0.131, "holes": 0.971}, "r2scan_gap_at_one_k_point_ev": 1.774, "largest_force_left_ev_angstrom": 0.093, "structure_from_learned_potential": {"lattice_angstrom": [[9.567, 5.524, 0.0], [-9.567, 5.524, 0.0], [0.0, 0.0, 48.829]], "sites_fractional": [["Ga", 0.0015, 0.496, 0.5727], ["Ga", 0.1639, 0.8346, 0.5755], ["Ga", 0.9965, 0.9974, 0.575], ["Ga", 0.1689, 0.3355, 0.5756], ["Ga", 0.3321, 0.6659, 0.5758], ["Ga", 0.3319, 0.1687, 0.5735], ["Ga", 0.5, 0.4982, 0.5741], ["Ga", 0.6656, 0.8327, 0.5752], ["Ga", 0.4972, 0.9973, 0.5738], ["Ga", 0.6689, 0.327, 0.5763], ["Ga", 0.827, 0.6616, 0.5728], ["Ga", 0.8334, 0.1637, 0.5741], ["N", 0.1665, 0.6687, 0.5619], ["N", 0.3294, 0.9986, 0.5617], ["N", 0.1636, 0.1659, 0.5618], ["N", 0.3339, 0.5007, 0.5618], ["N", 0.4957, 0.8309, 0.5615], ["N", 0.5037, 0.332, 0.5612], ["N", 0.6641, 0.6652, 0.561], ["N", 0.833, 0.9981, 0.5611], ["N", 0.6663, 0.1626, 0.5615], ["N", 0.8324, 0.4952, 0.5615], ["N", 0.9957, 0.831, 0.5618], ["N", 0.0014, 0.3311, 0.5609], ["Ga", 0.1674, 0.6676, 0.5218], ["Ga", 0.3327, 0.9996, 0.5216], ["Ga", 0.166, 0.1667, 0.5217], ["Ga", 0.3333, 0.5002, 0.5218], ["Ga", 0.4993, 0.8327, 0.5217], ["Ga", 0.5011, 0.3334, 0.5216], ["Ga", 0.666, 0.6667, 0.5213], ["Ga", 0.8333, 0.9996, 0.5215], ["Ga", 0.6668, 0.1666, 0.5216], ["Ga", 0.8327, 0.4986, 0.5214], ["Ga", 0.9998, 0.8335, 0.5216], ["Ga", 0.0005, 0.3327, 0.5212], ["N", 0.0, 0.5, 0.5083], ["N", 0.1667, 0.8333, 0.5083], ["N", 0.0, 0.0, 0.5083], ["N", 0.1667, 0.3333, 0.5083], ["N", 0.3333, 0.6667, 0.5083], ["N", 0.3333, 0.1667, 0.5083], ["N", 0.5, 0.5, 0.5083], ["N", 0.6667, 0.8333, 0.5083], ["N", 0.5, 0.0, 0.5083], ["N", 0.6667, 0.3333, 0.5083], ["N", 0.8333, 0.6667, 0.5083], ["N", 0.8333, 0.1667, 0.5083], ["Ga", 0.0, 0.5, 0.4682], ["Ga", 0.1667, 0.8333, 0.4682], ["Ga", 0.0, 0.0, 0.4682], ["Ga", 0.1667, 0.3333, 0.4682], ["Ga", 0.3333, 0.6667, 0.4682], ["Ga", 0.3333, 0.1667, 0.4682], ["Ga", 0.5, 0.5, 0.4682], ["Ga", 0.6667, 0.8333, 0.4682], ["Ga", 0.5, 0.0, 0.4682], ["Ga", 0.6667, 0.3333, 0.4682], ["Ga", 0.8333, 0.6667, 0.4682], ["Ga", 0.8333, 0.1667, 0.4682], ["N", 0.1667, 0.6667, 0.4551], ["N", 0.3333, 1.0, 0.4551], ["N", 0.1667, 0.1667, 0.4551], ["N", 0.3333, 0.5, 0.4551], ["N", 0.5, 0.8333, 0.4551], ["N", 0.5, 0.3333, 0.4551], ["N", 0.6667, 0.6667, 0.4551], ["N", 0.8333, 1.0, 0.4551], ["N", 0.6667, 0.1667, 0.4551], ["N", 0.8333, 0.5, 0.4551], ["N", 0.0, 0.8333, 0.4551], ["N", 1.0, 0.3333, 0.4551], ["Ga", 0.1667, 0.6667, 0.415], ["Ga", 0.3333, 1.0, 0.415], ["Ga", 0.1667, 0.1667, 0.415], ["Ga", 0.3333, 0.5, 0.415], ["Ga", 0.5, 0.8333, 0.415], ["Ga", 0.5, 0.3333, 0.415], ["Ga", 0.6667, 0.6667, 0.415], ["Ga", 0.8333, 1.0, 0.415], ["Ga", 0.6667, 0.1667, 0.415], ["Ga", 0.8333, 0.5, 0.415], ["Ga", 0.0, 0.8333, 0.415], ["Ga", 1.0, 0.3333, 0.415], ["N", 0.0, 0.5, 0.4019], ["N", 0.1667, 0.8333, 0.4019], ["N", 0.0, 0.0, 0.4019], ["N", 0.1667, 0.3333, 0.4019], ["N", 0.3333, 0.6667, 0.4019], ["N", 0.3333, 0.1667, 0.4019], ["N", 0.5, 0.5, 0.4019], ["N", 0.6667, 0.8333, 0.4019], ["N", 0.5, 0.0, 0.4019], ["N", 0.6667, 0.3333, 0.4019], ["N", 0.8333, 0.6667, 0.4019], ["N", 0.8333, 0.1667, 0.4019], ["Ga", 0.0, 0.5, 0.3619], ["Ga", 0.1667, 0.8333, 0.3619], ["Ga", 0.0, 0.0, 0.3619], ["Ga", 0.1667, 0.3333, 0.3619], ["Ga", 0.3333, 0.6667, 0.3619], ["Ga", 0.3333, 0.1667, 0.3619], ["Ga", 0.5, 0.5, 0.3619], ["Ga", 0.6667, 0.8333, 0.3619], ["Ga", 0.5, 0.0, 0.3619], ["Ga", 0.6667, 0.3333, 0.3619], ["Ga", 0.8333, 0.6667, 0.3619], ["Ga", 0.8333, 0.1667, 0.3619], ["N", 0.1667, 0.6667, 0.3487], ["N", 0.3333, 1.0, 0.3487], ["N", 0.1667, 0.1667, 0.3487], ["N", 0.3333, 0.5, 0.3487], ["N", 0.5, 0.8333, 0.3487], ["N", 0.5, 0.3333, 0.3487], ["N", 0.6667, 0.6667, 0.3487], ["N", 0.8333, 1.0, 0.3487], ["N", 0.6667, 0.1667, 0.3487], ["N", 0.8333, 0.5, 0.3487], ["N", 0.0, 0.8333, 0.3487], ["N", 1.0, 0.3333, 0.3487], ["H", 0.3333, 1.0, 0.3279], ["H", 0.1667, 0.1667, 0.3279], ["H", 0.3333, 0.5, 0.3279], ["H", 0.5, 0.8333, 0.3279], ["H", 0.6667, 0.6667, 0.3279], ["H", 0.6667, 0.1667, 0.3279], ["H", 0.8333, 0.5, 0.3279], ["H", 0.0, 0.8333, 0.3279], ["H", 1.0, 0.3333, 0.3279], ["Ga", 0.0061, 0.5029, 0.9986], ["Ga", 0.1727, 0.8334, 0.9993], ["Ga", 0.9996, 0.9976, 0.999], ["Ga", 0.1754, 0.3377, 0.9995], ["Ga", 0.3396, 0.6691, 0.0028], ["Ga", 0.3376, 0.1664, 0.0003], ["Ga", 0.5035, 0.4998, 0.0017], ["Ga", 0.6714, 0.8339, 0.0017], ["Ga", 0.5053, 0.0015, 0.0004], ["Ga", 0.6706, 0.3309, 0.0023], ["Ga", 0.8394, 0.6648, 0.9991], ["Ga", 0.8398, 0.1678, 0.9995], ["N", 0.1704, 0.6682, 0.0135], ["N", 0.3366, 0.9999, 0.0129], ["N", 0.1681, 0.1659, 0.0116], ["N", 0.339, 0.5015, 0.0145], ["N", 0.5058, 0.8362, 0.014], ["N", 0.5025, 0.3311, 0.0141], ["N", 0.6732, 0.6662, 0.0132], ["N", 0.8377, 0.0011, 0.0135], ["N", 0.6714, 0.1654, 0.014], ["N", 0.8394, 0.5, 0.013], ["N", 0.0047, 0.8332, 0.0122], ["N", 0.0076, 0.3371, 0.0121], ["Ga", 0.1664, 0.6668, 0.0533], ["Ga", 0.3336, 0.9997, 0.053], ["Ga", 0.1665, 0.1665, 0.0525], ["Ga", 0.3338, 0.4998, 0.0538], ["Ga", 0.501, 0.8342, 0.0537], ["Ga", 0.5, 0.3326, 0.0537], ["Ga", 0.6679, 0.6666, 0.0532], ["Ga", 0.8343, 0.0007, 0.0532], ["Ga", 0.6674, 0.1661, 0.0535], ["Ga", 0.8348, 0.5006, 0.0531], ["Ga", 0.0006, 0.8334, 0.0526], ["Ga", 0.0011, 0.3343, 0.0525], ["N", 0.0, 0.5, 0.0663], ["N", 0.1667, 0.8333, 0.0663], ["N", 0.0, 0.0, 0.0663], ["N", 0.1667, 0.3333, 0.0663], ["N", 0.3333, 0.6667, 0.0663], ["N", 0.3333, 0.1667, 0.0663], ["N", 0.5, 0.5, 0.0663], ["N", 0.6667, 0.8333, 0.0663], ["N", 0.5, 0.0, 0.0663], ["N", 0.6667, 0.3333, 0.0663], ["N", 0.8333, 0.6667, 0.0663], ["N", 0.8333, 0.1667, 0.0663], ["Ga", 0.0, 0.5, 0.1064], ["Ga", 0.1667, 0.8333, 0.1064], ["Ga", 0.0, 0.0, 0.1064], ["Ga", 0.1667, 0.3333, 0.1064], ["Ga", 0.3333, 0.6667, 0.1064], ["Ga", 0.3333, 0.1667, 0.1064], ["Ga", 0.5, 0.5, 0.1064], ["Ga", 0.6667, 0.8333, 0.1064], ["Ga", 0.5, 0.0, 0.1064], ["Ga", 0.6667, 0.3333, 0.1064], ["Ga", 0.8333, 0.6667, 0.1064], ["Ga", 0.8333, 0.1667, 0.1064], ["N", 0.1667, 0.6667, 0.1195], ["N", 0.3333, 1.0, 0.1195], ["N", 0.1667, 0.1667, 0.1195], ["N", 0.3333, 0.5, 0.1195], ["N", 0.5, 0.8333, 0.1195], ["N", 0.5, 0.3333, 0.1195], ["N", 0.6667, 0.6667, 0.1195], ["N", 0.8333, 1.0, 0.1195], ["N", 0.6667, 0.1667, 0.1195], ["N", 0.8333, 0.5, 0.1195], ["N", 0.0, 0.8333, 0.1195], ["N", 1.0, 0.3333, 0.1195], ["Ga", 0.1667, 0.6667, 0.1596], ["Ga", 0.3333, 1.0, 0.1596], ["Ga", 0.1667, 0.1667, 0.1596], ["Ga", 0.3333, 0.5, 0.1596], ["Ga", 0.5, 0.8333, 0.1596], ["Ga", 0.5, 0.3333, 0.1596], ["Ga", 0.6667, 0.6667, 0.1596], ["Ga", 0.8333, 1.0, 0.1596], ["Ga", 0.6667, 0.1667, 0.1596], ["Ga", 0.8333, 0.5, 0.1596], ["Ga", 0.0, 0.8333, 0.1596], ["Ga", 1.0, 0.3333, 0.1596], ["N", 0.0, 0.5, 0.1727], ["N", 0.1667, 0.8333, 0.1727], ["N", 0.0, 0.0, 0.1727], ["N", 0.1667, 0.3333, 0.1727], ["N", 0.3333, 0.6667, 0.1727], ["N", 0.3333, 0.1667, 0.1727], ["N", 0.5, 0.5, 0.1727], ["N", 0.6667, 0.8333, 0.1727], ["N", 0.5, 0.0, 0.1727], ["N", 0.6667, 0.3333, 0.1727], ["N", 0.8333, 0.6667, 0.1727], ["N", 0.8333, 0.1667, 0.1727], ["Ga", 0.0, 0.5, 0.2128], ["Ga", 0.1667, 0.8333, 0.2128], ["Ga", 0.0, 0.0, 0.2128], ["Ga", 0.1667, 0.3333, 0.2128], ["Ga", 0.3333, 0.6667, 0.2128], ["Ga", 0.3333, 0.1667, 0.2128], ["Ga", 0.5, 0.5, 0.2128], ["Ga", 0.6667, 0.8333, 0.2128], ["Ga", 0.5, 0.0, 0.2128], ["Ga", 0.6667, 0.3333, 0.2128], ["Ga", 0.8333, 0.6667, 0.2128], ["Ga", 0.8333, 0.1667, 0.2128], ["N", 0.1667, 0.6667, 0.2259], ["N", 0.3333, 1.0, 0.2259], ["N", 0.1667, 0.1667, 0.2259], ["N", 0.3333, 0.5, 0.2259], ["N", 0.5, 0.8333, 0.2259], ["N", 0.5, 0.3333, 0.2259], ["N", 0.6667, 0.6667, 0.2259], ["N", 0.8333, 1.0, 0.2259], ["N", 0.6667, 0.1667, 0.2259], ["N", 0.8333, 0.5, 0.2259], ["N", 0.0, 0.8333, 0.2259], ["N", 1.0, 0.3333, 0.2259], ["H", 0.3333, 1.0, 0.2468], ["H", 0.1667, 0.1667, 0.2468], ["H", 0.3333, 0.5, 0.2468], ["H", 0.5, 0.8333, 0.2468], ["H", 0.6667, 0.6667, 0.2468], ["H", 0.6667, 0.1667, 0.2468], ["H", 0.8333, 0.5, 0.2468], ["H", 0.0, 0.8333, 0.2468], ["H", 1.0, 0.3333, 0.2468], ["O", 0.812, 0.5492, 0.7581], ["N", 0.8614, 0.295, 0.7788], ["O", 0.186, 0.1317, 0.6589], ["O", 0.1858, 0.8409, 0.9604], ["Lu", 0.0946, 0.0205, 0.8387], ["Ga", 0.8298, 0.1494, 0.8956], ["N", 0.1723, 0.3426, 0.6151], ["O", 0.3512, 0.6776, 0.9649], ["O", 0.1882, 0.2502, 0.8606], ["O", 0.5796, 0.7334, 0.6635], ["N", 0.6666, 0.3116, 0.6166], ["Ga", 0.7349, 0.9238, 0.6845], ["Ga", 0.0464, 0.3277, 0.7752], ["O", 0.6754, 0.3263, 0.9641], ["O", 0.3539, 0.7978, 0.6709], ["Ga", 0.0312, 0.1877, 0.696], ["O", 0.0478, 0.3146, 0.816], ["Ga", 0.5223, 0.869, 0.7397], ["Lu", 0.3926, 0.6859, 0.8806], ["Ga", 0.3795, 0.017, 0.87], ["N", 0.5078, 0.0021, 0.9607], ["N", 0.2842, 0.6331, 0.7135], ["O", 0.3954, 0.061, 0.9095], ["N", 0.0218, 0.6621, 0.7136], ["Ga", 0.3663, 0.3269, 0.943], ["Ga", 0.8015, 0.8013, 0.9457], ["Ga", 0.0457, 0.0501, 0.9277], ["Ga", 0.1977, 0.5238, 0.9489], ["N", 0.3859, 0.4591, 0.8283], ["O", 0.0449, 0.5421, 0.9607], ["O", 0.9529, 0.8888, 0.7416], ["O", 0.0596, 0.49, 0.6637], ["Ga", 0.58, 0.6249, 0.8337], ["Ga", 0.1965, 0.35, 0.8949], ["O", 0.0522, 0.8902, 0.9197], ["O", 0.4849, 0.0031, 0.6122], ["O", 0.8185, 0.6314, 0.6114], ["Lu", 0.0566, 0.9183, 0.6461], ["O", 0.8367, 0.377, 0.8486], ["Lu", 0.5076, 0.8471, 0.6344], ["Ga", 0.5944, 0.3249, 0.6835], ["Ga", 0.5518, 0.2415, 0.9015], ["N", 0.8583, 0.8358, 0.6801], ["O", 0.9983, 0.3119, 0.8913], ["O", 0.4596, 0.2144, 0.7115], ["O", 0.9281, 0.8685, 0.8661], ["O", 0.6925, 0.114, 0.8184], ["O", 0.4461, 0.9019, 0.8596], ["O", 0.7275, 0.7237, 0.9116], ["Ga", 0.0841, 0.9807, 0.7704], ["O", 0.6718, 0.0186, 0.6628], ["Ga", 0.6814, 0.1689, 0.9494], ["Ga", 0.6144, 0.9631, 0.8414], ["Lu", 0.7921, 0.2231, 0.6488], ["N", 0.0166, 0.6426, 0.902], ["O", 0.4808, 0.3649, 0.769], ["Ga", 0.5069, 0.8319, 0.9484], ["N", 0.5559, 0.3981, 0.9178], ["O", 0.4539, 0.1819, 0.6615], ["Ga", 0.1985, 0.4088, 0.8381], ["O", 0.7785, 0.3609, 0.682], ["Ga", 0.3778, 0.2979, 0.8476], ["Ga", 0.4096, 0.0852, 0.7401], ["Ga", 0.3435, 0.0021, 0.9454], ["O", 0.2174, 0.3746, 0.9622], ["O", 0.0165, 0.5047, 0.6115], ["Ga", 0.4325, 0.2015, 0.7904], ["Ga", 0.6699, 0.4898, 0.7811], ["Ga", 0.6738, 0.4811, 0.9482], ["O", 0.654, 0.8362, 0.6112], ["O", 0.321, 0.664, 0.6143], ["O", 0.9962, 0.0066, 0.6138], ["O", 0.9666, 0.1911, 0.6616], ["O", 0.1761, 0.9224, 0.693], ["Ga", 0.0214, 0.694, 0.94], ["Ga", 0.9682, 0.5568, 0.7477], ["Ga", 0.4328, 0.696, 0.687], ["Ga", 0.9404, 0.5401, 0.682], ["O", 0.1844, 0.5386, 0.8596], ["O", 0.9596, 0.9709, 0.9615], ["Ga", 0.658, 0.4729, 0.6264], ["O", 0.1031, 0.5417, 0.7657], ["O", 0.8605, 0.0556, 0.7106], ["Ga", 0.1776, 0.5057, 0.631], ["Ga", 0.5864, 0.5498, 0.8918], ["O", 0.0307, 0.1387, 0.7628], ["Ga", 0.0506, 0.5055, 0.8876], ["O", 0.3097, 0.1588, 0.8201], ["O", 0.3373, 0.1765, 0.6113], ["O", 0.8572, 0.1769, 0.6115], ["N", 0.6909, 0.9561, 0.7637], ["N", 0.2503, 0.4055, 0.7655], ["Ga", 0.8643, 0.0022, 0.7456], ["Ga", 0.6963, 0.1227, 0.7791], ["Ga", 0.2708, 0.575, 0.7497], ["O", 0.0157, 0.9175, 0.8031], ["Ga", 0.6657, 0.3643, 0.8449], ["O", 0.3905, 0.481, 0.8886], ["Lu", 0.3432, 0.3429, 0.6396], ["O", 0.3361, 0.1592, 0.9615], ["O", 0.3897, 0.9175, 0.7282], ["Ga", 0.8653, 0.299, 0.818], ["O", 0.487, 0.8063, 0.9131], ["N", 0.6122, 0.6193, 0.794], ["N", 0.4946, 0.2235, 0.8639], ["O", 0.836, 0.1771, 0.9626], ["O", 0.1923, 0.1903, 0.7102], ["O", 0.5889, 0.8173, 0.7108], ["Ga", 0.2453, 0.7885, 0.7016], ["Ga", 0.2293, 0.2423, 0.7468], ["Ga", 0.9773, 0.8152, 0.7081], ["O", 0.2994, 0.4905, 0.6647], ["O", 0.6479, 0.5182, 0.8567], ["O", 0.5101, 0.4752, 0.9644], ["O", 0.6996, 0.1981, 0.9111], ["N", 0.2723, 0.1024, 0.761], ["O", 0.5253, 0.1173, 0.771], ["O", 0.1913, 0.9316, 0.8635], ["Ga", 0.9882, 0.6446, 0.6227], ["O", 0.4343, 0.7237, 0.7655], ["Ga", 0.4834, 0.1588, 0.6245], ["O", 0.5828, 0.8071, 0.8219], ["Ga", 0.0132, 0.1736, 0.6257], ["O", 0.2066, 0.5226, 0.9118], ["Ga", 0.2912, 0.1207, 0.6878], ["Ga", 0.036, 0.8073, 0.8857], ["Ga", 0.4113, 0.4656, 0.7887], ["Ga", 0.17, 0.4765, 0.6911], ["O", 0.88, 0.0226, 0.9113], ["O", 0.0609, 0.3427, 0.7152], ["Ga", 0.7037, 0.6681, 0.6686], ["O", 0.9622, 0.6791, 0.6581], ["O", 0.204, 0.2226, 0.9195], ["O", 0.6596, 0.8207, 0.9635], ["O", 0.5988, 0.712, 0.8686], ["Ga", 0.7765, 0.8642, 0.8838], ["O", 0.1246, 0.8246, 0.6136], ["N", 0.8384, 0.6545, 0.959], ["O", 0.7515, 0.0118, 0.8683], ["N", 0.6031, 0.4783, 0.6644], ["O", 0.5063, 0.4821, 0.6118], ["Ga", 0.6075, 0.785, 0.7853], ["O", 0.6175, 0.3479, 0.8083]]}, "structure_after_r2scan": {"lattice_angstrom": [[9.567, 5.524, 0.0], [-9.567, 5.524, 0.0], [0.0, 0.0, 48.829]], "sites_fractional": [["Ga", 0.0003, 0.4968, 0.5726], ["Ga", 0.1619, 0.8346, 0.5757], ["Ga", 0.9954, 0.9979, 0.5749], ["Ga", 0.1671, 0.3355, 0.5756], ["Ga", 0.3305, 0.6659, 0.5757], ["Ga", 0.3309, 0.1693, 0.5735], ["Ga", 0.4984, 0.4982, 0.5741], ["Ga", 0.6642, 0.8334, 0.5754], ["Ga", 0.4956, 0.9978, 0.5737], ["Ga", 0.6673, 0.3272, 0.5766], ["Ga", 0.8254, 0.6616, 0.5729], ["Ga", 0.8321, 0.1646, 0.5743], ["N", 0.1655, 0.6695, 0.5618], ["N", 0.3275, 0.9988, 0.5617], ["N", 0.1626, 0.1663, 0.5617], ["N", 0.3325, 0.5007, 0.5618], ["N", 0.4944, 0.8313, 0.5615], ["N", 0.5029, 0.3325, 0.5612], ["N", 0.6629, 0.6658, 0.5611], ["N", 0.8318, 0.9989, 0.5612], ["N", 0.6651, 0.1632, 0.5616], ["N", 0.8311, 0.4953, 0.5615], ["N", 0.9942, 0.8311, 0.5618], ["N", 0.0, 0.3317, 0.5609], ["Ga", 0.1674, 0.6679, 0.5218], ["Ga", 0.3323, 0.9996, 0.5216], ["Ga", 0.1659, 0.1669, 0.5217], ["Ga", 0.3331, 0.5002, 0.5218], ["Ga", 0.4992, 0.8328, 0.5218], ["Ga", 0.5012, 0.3335, 0.5216], ["Ga", 0.6658, 0.6669, 0.5214], ["Ga", 0.8331, 0.9997, 0.5216], ["Ga", 0.6667, 0.1668, 0.5216], ["Ga", 0.8324, 0.4986, 0.5215], ["Ga", 0.9996, 0.8335, 0.5216], ["Ga", 0.0003, 0.3328, 0.5213], ["N", 0.0, 0.5, 0.5083], ["N", 0.1667, 0.8333, 0.5083], ["N", 0.0, 0.0, 0.5083], ["N", 0.1667, 0.3333, 0.5083], ["N", 0.3333, 0.6667, 0.5083], ["N", 0.3333, 0.1667, 0.5083], ["N", 0.5, 0.5, 0.5083], ["N", 0.6667, 0.8333, 0.5083], ["N", 0.5, 0.0, 0.5083], ["N", 0.6667, 0.3333, 0.5083], ["N", 0.8333, 0.6667, 0.5083], ["N", 0.8333, 0.1667, 0.5083], ["Ga", 0.0, 0.5, 0.4682], ["Ga", 0.1667, 0.8333, 0.4682], ["Ga", 0.0, 0.0, 0.4682], ["Ga", 0.1667, 0.3333, 0.4682], ["Ga", 0.3333, 0.6667, 0.4682], ["Ga", 0.3333, 0.1667, 0.4682], ["Ga", 0.5, 0.5, 0.4682], ["Ga", 0.6667, 0.8333, 0.4682], ["Ga", 0.5, 0.0, 0.4682], ["Ga", 0.6667, 0.3333, 0.4682], ["Ga", 0.8333, 0.6667, 0.4682], ["Ga", 0.8333, 0.1667, 0.4682], ["N", 0.1667, 0.6667, 0.4551], ["N", 0.3333, 1.0, 0.4551], ["N", 0.1667, 0.1667, 0.4551], ["N", 0.3333, 0.5, 0.4551], ["N", 0.5, 0.8333, 0.4551], ["N", 0.5, 0.3333, 0.4551], ["N", 0.6667, 0.6667, 0.4551], ["N", 0.8333, 1.0, 0.4551], ["N", 0.6667, 0.1667, 0.4551], ["N", 0.8333, 0.5, 0.4551], ["N", 0.0, 0.8333, 0.4551], ["N", 1.0, 0.3333, 0.4551], ["Ga", 0.1667, 0.6667, 0.415], ["Ga", 0.3333, 1.0, 0.415], ["Ga", 0.1667, 0.1667, 0.415], ["Ga", 0.3333, 0.5, 0.415], ["Ga", 0.5, 0.8333, 0.415], ["Ga", 0.5, 0.3333, 0.415], ["Ga", 0.6667, 0.6667, 0.415], ["Ga", 0.8333, 1.0, 0.415], ["Ga", 0.6667, 0.1667, 0.415], ["Ga", 0.8333, 0.5, 0.415], ["Ga", 0.0, 0.8333, 0.415], ["Ga", 1.0, 0.3333, 0.415], ["N", 0.0, 0.5, 0.4019], ["N", 0.1667, 0.8333, 0.4019], ["N", 0.0, 0.0, 0.4019], ["N", 0.1667, 0.3333, 0.4019], ["N", 0.3333, 0.6667, 0.4019], ["N", 0.3333, 0.1667, 0.4019], ["N", 0.5, 0.5, 0.4019], ["N", 0.6667, 0.8333, 0.4019], ["N", 0.5, 0.0, 0.4019], ["N", 0.6667, 0.3333, 0.4019], ["N", 0.8333, 0.6667, 0.4019], ["N", 0.8333, 0.1667, 0.4019], ["Ga", 0.0, 0.5, 0.3619], ["Ga", 0.1667, 0.8333, 0.3619], ["Ga", 0.0, 0.0, 0.3619], ["Ga", 0.1667, 0.3333, 0.3619], ["Ga", 0.3333, 0.6667, 0.3619], ["Ga", 0.3333, 0.1667, 0.3619], ["Ga", 0.5, 0.5, 0.3619], ["Ga", 0.6667, 0.8333, 0.3619], ["Ga", 0.5, 0.0, 0.3619], ["Ga", 0.6667, 0.3333, 0.3619], ["Ga", 0.8333, 0.6667, 0.3619], ["Ga", 0.8333, 0.1667, 0.3619], ["N", 0.1667, 0.6667, 0.3487], ["N", 0.3333, 1.0, 0.3487], ["N", 0.1667, 0.1667, 0.3487], ["N", 0.3333, 0.5, 0.3487], ["N", 0.5, 0.8333, 0.3487], ["N", 0.5, 0.3333, 0.3487], ["N", 0.6667, 0.6667, 0.3487], ["N", 0.8333, 1.0, 0.3487], ["N", 0.6667, 0.1667, 0.3487], ["N", 0.8333, 0.5, 0.3487], ["N", 0.0, 0.8333, 0.3487], ["N", 1.0, 0.3333, 0.3487], ["H", 0.3333, 1.0, 0.3279], ["H", 0.1667, 0.1667, 0.3279], ["H", 0.3333, 0.5, 0.3279], ["H", 0.5, 0.8333, 0.3279], ["H", 0.6667, 0.6667, 0.3279], ["H", 0.6667, 0.1667, 0.3279], ["H", 0.8333, 0.5, 0.3279], ["H", 0.0, 0.8333, 0.3279], ["H", 1.0, 0.3333, 0.3279], ["Ga", 0.0037, 0.5035, 0.9988], ["Ga", 0.1695, 0.8337, 0.999], ["Ga", 0.9977, 0.9992, 0.9992], ["Ga", 0.1732, 0.3385, 0.9995], ["Ga", 0.3382, 0.6703, 0.0026], ["Ga", 0.3356, 0.1675, 0.0002], ["Ga", 0.5009, 0.5005, 0.0019], ["Ga", 0.6707, 0.8348, 0.0008], ["Ga", 0.5033, 0.0021, 0.0002], ["Ga", 0.6684, 0.3319, 0.0021], ["Ga", 0.836, 0.665, 0.9988], ["Ga", 0.8371, 0.1685, 0.999], ["N", 0.169, 0.6694, 0.0134], ["N", 0.3343, 0.0002, 0.0127], ["N", 0.1668, 0.1673, 0.0118], ["N", 0.3368, 0.5026, 0.0145], ["N", 0.5052, 0.8371, 0.0138], ["N", 0.5007, 0.3318, 0.0141], ["N", 0.6711, 0.6672, 0.0131], ["N", 0.8352, 0.0022, 0.0135], ["N", 0.6693, 0.1664, 0.0138], ["N", 0.8373, 0.5007, 0.0129], ["N", 0.0022, 0.8335, 0.0121], ["N", 0.0051, 0.3372, 0.012], ["Ga", 0.1663, 0.6671, 0.0532], ["Ga", 0.3333, 0.9997, 0.0529], ["Ga", 0.1663, 0.1667, 0.0526], ["Ga", 0.3335, 0.5, 0.0538], ["Ga", 0.5011, 0.8343, 0.0535], ["Ga", 0.4999, 0.3328, 0.0537], ["Ga", 0.6678, 0.667, 0.0531], ["Ga", 0.8336, 0.0007, 0.0531], ["Ga", 0.6672, 0.1662, 0.0534], ["Ga", 0.8345, 0.5007, 0.053], ["Ga", 0.0002, 0.8333, 0.0525], ["Ga", 0.0006, 0.334, 0.0524], ["N", 0.0, 0.5, 0.0663], ["N", 0.1667, 0.8333, 0.0663], ["N", 0.0, 0.0, 0.0663], ["N", 0.1667, 0.3333, 0.0663], ["N", 0.3333, 0.6667, 0.0663], ["N", 0.3333, 0.1667, 0.0663], ["N", 0.5, 0.5, 0.0663], ["N", 0.6667, 0.8333, 0.0663], ["N", 0.5, 0.0, 0.0663], ["N", 0.6667, 0.3333, 0.0663], ["N", 0.8333, 0.6667, 0.0663], ["N", 0.8333, 0.1667, 0.0663], ["Ga", 0.0, 0.5, 0.1064], ["Ga", 0.1667, 0.8333, 0.1064], ["Ga", 0.0, 0.0, 0.1064], ["Ga", 0.1667, 0.3333, 0.1064], ["Ga", 0.3333, 0.6667, 0.1064], ["Ga", 0.3333, 0.1667, 0.1064], ["Ga", 0.5, 0.5, 0.1064], ["Ga", 0.6667, 0.8333, 0.1064], ["Ga", 0.5, 0.0, 0.1064], ["Ga", 0.6667, 0.3333, 0.1064], ["Ga", 0.8333, 0.6667, 0.1064], ["Ga", 0.8333, 0.1667, 0.1064], ["N", 0.1667, 0.6667, 0.1195], ["N", 0.3333, 1.0, 0.1195], ["N", 0.1667, 0.1667, 0.1195], ["N", 0.3333, 0.5, 0.1195], ["N", 0.5, 0.8333, 0.1195], ["N", 0.5, 0.3333, 0.1195], ["N", 0.6667, 0.6667, 0.1195], ["N", 0.8333, 1.0, 0.1195], ["N", 0.6667, 0.1667, 0.1195], ["N", 0.8333, 0.5, 0.1195], ["N", 0.0, 0.8333, 0.1195], ["N", 1.0, 0.3333, 0.1195], ["Ga", 0.1667, 0.6667, 0.1596], ["Ga", 0.3333, 1.0, 0.1596], ["Ga", 0.1667, 0.1667, 0.1596], ["Ga", 0.3333, 0.5, 0.1596], ["Ga", 0.5, 0.8333, 0.1596], ["Ga", 0.5, 0.3333, 0.1596], ["Ga", 0.6667, 0.6667, 0.1596], ["Ga", 0.8333, 1.0, 0.1596], ["Ga", 0.6667, 0.1667, 0.1596], ["Ga", 0.8333, 0.5, 0.1596], ["Ga", 0.0, 0.8333, 0.1596], ["Ga", 1.0, 0.3333, 0.1596], ["N", 0.0, 0.5, 0.1727], ["N", 0.1667, 0.8333, 0.1727], ["N", 0.0, 0.0, 0.1727], ["N", 0.1667, 0.3333, 0.1727], ["N", 0.3333, 0.6667, 0.1727], ["N", 0.3333, 0.1667, 0.1727], ["N", 0.5, 0.5, 0.1727], ["N", 0.6667, 0.8333, 0.1727], ["N", 0.5, 0.0, 0.1727], ["N", 0.6667, 0.3333, 0.1727], ["N", 0.8333, 0.6667, 0.1727], ["N", 0.8333, 0.1667, 0.1727], ["Ga", 0.0, 0.5, 0.2128], ["Ga", 0.1667, 0.8333, 0.2128], ["Ga", 0.0, 0.0, 0.2128], ["Ga", 0.1667, 0.3333, 0.2128], ["Ga", 0.3333, 0.6667, 0.2128], ["Ga", 0.3333, 0.1667, 0.2128], ["Ga", 0.5, 0.5, 0.2128], ["Ga", 0.6667, 0.8333, 0.2128], ["Ga", 0.5, 0.0, 0.2128], ["Ga", 0.6667, 0.3333, 0.2128], ["Ga", 0.8333, 0.6667, 0.2128], ["Ga", 0.8333, 0.1667, 0.2128], ["N", 0.1667, 0.6667, 0.2259], ["N", 0.3333, 1.0, 0.2259], ["N", 0.1667, 0.1667, 0.2259], ["N", 0.3333, 0.5, 0.2259], ["N", 0.5, 0.8333, 0.2259], ["N", 0.5, 0.3333, 0.2259], ["N", 0.6667, 0.6667, 0.2259], ["N", 0.8333, 1.0, 0.2259], ["N", 0.6667, 0.1667, 0.2259], ["N", 0.8333, 0.5, 0.2259], ["N", 0.0, 0.8333, 0.2259], ["N", 1.0, 0.3333, 0.2259], ["H", 0.3333, 1.0, 0.2468], ["H", 0.1667, 0.1667, 0.2468], ["H", 0.3333, 0.5, 0.2468], ["H", 0.5, 0.8333, 0.2468], ["H", 0.6667, 0.6667, 0.2468], ["H", 0.6667, 0.1667, 0.2468], ["H", 0.8333, 0.5, 0.2468], ["H", 0.0, 0.8333, 0.2468], ["H", 1.0, 0.3333, 0.2468], ["O", 0.7918, 0.5492, 0.7587], ["N", 0.8415, 0.2921, 0.7785], ["O", 0.1819, 0.1291, 0.6581], ["O", 0.1766, 0.8418, 0.9599], ["Lu", 0.0771, 0.0237, 0.8396], ["Ga", 0.8155, 0.1502, 0.8951], ["N", 0.1683, 0.3421, 0.615], ["O", 0.3485, 0.6798, 0.9647], ["O", 0.1696, 0.2502, 0.8608], ["O", 0.5647, 0.728, 0.6637], ["N", 0.663, 0.311, 0.6169], ["Ga", 0.7197, 0.919, 0.6851], ["Ga", 0.0276, 0.3272, 0.7754], ["O", 0.6683, 0.327, 0.9638], ["O", 0.3398, 0.7954, 0.6704], ["Ga", 0.0139, 0.1826, 0.6971], ["O", 0.0297, 0.3179, 0.8161], ["Ga", 0.5036, 0.8664, 0.7395], ["Lu", 0.3774, 0.6881, 0.881], ["Ga", 0.3599, 0.0158, 0.8705], ["N", 0.5037, 0.002, 0.9605], ["N", 0.2653, 0.6298, 0.713], ["O", 0.3809, 0.0592, 0.91], ["N", 0.0033, 0.6591, 0.714], ["Ga", 0.3579, 0.3262, 0.9428], ["Ga", 0.8064, 0.8034, 0.9441], ["Ga", 0.0308, 0.0556, 0.9282], ["Ga", 0.1939, 0.5258, 0.9492], ["N", 0.3659, 0.4581, 0.8282], ["O", 0.0396, 0.5415, 0.9609], ["O", 0.9367, 0.8875, 0.742], ["O", 0.0385, 0.4795, 0.6635], ["Ga", 0.558, 0.6234, 0.8338], ["Ga", 0.182, 0.3493, 0.8952], ["O", 0.0115, 0.8813, 0.9206], ["O", 0.4795, 0.0024, 0.6118], ["O", 0.8133, 0.6282, 0.6113], ["Lu", 0.0442, 0.9135, 0.6465], ["O", 0.8175, 0.3773, 0.8482], ["Lu", 0.5013, 0.8471, 0.6347], ["Ga", 0.5808, 0.3191, 0.6842], ["Ga", 0.5367, 0.24, 0.9015], ["N", 0.8429, 0.8304, 0.6805], ["O", 0.9846, 0.3129, 0.8913], ["O", 0.442, 0.2117, 0.7119], ["O", 0.9074, 0.8655, 0.8661], ["O", 0.673, 0.1126, 0.8186], ["O", 0.4264, 0.9006, 0.8601], ["O", 0.712, 0.72, 0.9113], ["Ga", 0.0654, 0.9817, 0.7711], ["O", 0.6641, 0.0178, 0.6625], ["Ga", 0.6745, 0.1707, 0.9491], ["Ga", 0.5945, 0.9621, 0.8417], ["Lu", 0.788, 0.2248, 0.6492], ["N", 0.007, 0.6458, 0.9024], ["O", 0.4613, 0.3649, 0.7691], ["Ga", 0.5071, 0.8332, 0.9482], ["N", 0.5418, 0.3972, 0.9178], ["O", 0.4474, 0.1738, 0.6621], ["Ga", 0.1799, 0.4092, 0.8384], ["O", 0.765, 0.3581, 0.6827], ["Ga", 0.3615, 0.3, 0.8481], ["Ga", 0.3899, 0.0821, 0.7408], ["Ga", 0.3387, 0.0018, 0.946], ["O", 0.2131, 0.3759, 0.9621], ["O", 0.0157, 0.5069, 0.6112], ["Ga", 0.4127, 0.2014, 0.7907], ["Ga", 0.6493, 0.4898, 0.7816], ["Ga", 0.6629, 0.4808, 0.9481], ["O", 0.6493, 0.8376, 0.6113], ["O", 0.3177, 0.6627, 0.614], ["O", 0.9936, 0.0076, 0.6136], ["O", 0.9599, 0.1868, 0.6619], ["O", 0.1603, 0.9189, 0.6931], ["Ga", 0.0111, 0.688, 0.9406], ["Ga", 0.9483, 0.5572, 0.7483], ["Ga", 0.4148, 0.691, 0.6867], ["Ga", 0.9261, 0.5375, 0.6826], ["O", 0.1686, 0.5409, 0.8598], ["O", 0.9546, 0.9779, 0.9623], ["Ga", 0.6528, 0.4714, 0.6268], ["O", 0.0824, 0.5378, 0.7653], ["O", 0.8422, 0.0517, 0.7111], ["Ga", 0.1727, 0.5048, 0.6312], ["Ga", 0.5697, 0.5486, 0.892], ["O", 0.0116, 0.1377, 0.7627], ["Ga", 0.0391, 0.5071, 0.8884], ["O", 0.2907, 0.1603, 0.8205], ["O", 0.3373, 0.1798, 0.6111], ["O", 0.8546, 0.1787, 0.6117], ["N", 0.6704, 0.9534, 0.7636], ["N", 0.2306, 0.4033, 0.7653], ["Ga", 0.8448, 0.9989, 0.7463], ["Ga", 0.6758, 0.1201, 0.7794], ["Ga", 0.2502, 0.5723, 0.7494], ["O", 0.9965, 0.9229, 0.8039], ["Ga", 0.6456, 0.3614, 0.845], ["O", 0.3746, 0.4794, 0.8884], ["Lu", 0.3381, 0.3424, 0.6399], ["O", 0.3315, 0.1599, 0.9615], ["O", 0.3726, 0.9168, 0.728], ["Ga", 0.846, 0.2983, 0.8178], ["O", 0.4819, 0.8099, 0.9129], ["N", 0.5909, 0.6187, 0.7942], ["N", 0.4754, 0.2206, 0.8642], ["O", 0.8299, 0.1793, 0.9621], ["O", 0.1759, 0.1861, 0.7102], ["O", 0.5695, 0.8142, 0.7106], ["Ga", 0.2311, 0.7872, 0.7013], ["Ga", 0.2105, 0.2402, 0.7468], ["Ga", 0.9607, 0.8118, 0.7087], ["O", 0.2852, 0.491, 0.6648], ["O", 0.6236, 0.5129, 0.8566], ["O", 0.5021, 0.4744, 0.9647], ["O", 0.6869, 0.1999, 0.9108], ["N", 0.2538, 0.1011, 0.7614], ["O", 0.5062, 0.1165, 0.7713], ["O", 0.1715, 0.9329, 0.865], ["Ga", 0.9831, 0.6427, 0.6231], ["O", 0.414, 0.7205, 0.7651], ["Ga", 0.4795, 0.1577, 0.6251], ["O", 0.5575, 0.8056, 0.8219], ["Ga", 0.0094, 0.1732, 0.6261], ["O", 0.1947, 0.5241, 0.9121], ["Ga", 0.2782, 0.1169, 0.688], ["Ga", 0.0138, 0.8057, 0.8864], ["Ga", 0.3903, 0.4643, 0.7888], ["Ga", 0.151, 0.4714, 0.6911], ["O", 0.8644, 0.0246, 0.9113], ["O", 0.0433, 0.3389, 0.7154], ["Ga", 0.6865, 0.662, 0.6699], ["O", 0.954, 0.6769, 0.6582], ["O", 0.1921, 0.222, 0.9195], ["O", 0.66, 0.8214, 0.9627], ["O", 0.5812, 0.7124, 0.8685], ["Ga", 0.7573, 0.8628, 0.8842], ["O", 0.1173, 0.823, 0.6136], ["N", 0.8314, 0.6519, 0.9588], ["O", 0.7341, 0.0115, 0.8682], ["N", 0.5897, 0.4723, 0.6644], ["O", 0.5023, 0.481, 0.6117], ["Ga", 0.5845, 0.7833, 0.7857], ["O", 0.5967, 0.3467, 0.8085]]}, "definitions": "The barrier for holes is the channel's valence edge less the insulator's, and that for electrons is the insulator's conduction edge less the channel's. By our own rule, the glass's valence edge passes over one filled level for every 20 anions, which in oxides usually puts it 0.2 to 0.7 eV under the highest, and with nitrogen can put it further. Its conduction edge passes over up to as many empty levels that are spread over fewer than ten atoms.", "run_times": ["r²SCAN and HSE06 on the channel's crystal (4 atoms): 11 s on 16 vCPUs (Intel Xeon).", "melt, quench and vibrations of the glass with PET-MAD, 6 runs (123 atoms): 1,770 to 2,508 s each on 4 vCPUs (AMD EPYC).", "r²SCAN relaxation of the glass in the DFT code, 6 runs (123 atoms): 334 to 1,331 s each on 16 vCPUs (Intel Xeon).", "levels of the glass in the DFT code, once with HSE06 and twice with dielectric-dependent PBE0, 6 runs (123 atoms): 601 to 1,377 s each on 16 vCPUs (Intel Xeon).", "melt and quench of the insulator on the channel with PET-MAD, 10 runs (311 atoms): 1,170 to 2,218 s each on 16 vCPUs (AMD EPYC).", "r²SCAN relaxation of the stack in the DFT code, 10 runs (401 atoms): 516 to 1,323 s each on 16 vCPUs (Intel Xeon)."]}